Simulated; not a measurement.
{"material": "HfO2 with Si on 6.25% of the cation sites, with the dopants in quasi-random arrangement 3, stress-free", "series": ["HfO2 with 2 Si on cation sites, in a cell of 32 formula units, stress-free: the dopants' arrangement changes", "HfO2 with 2 X on cation sites, in a cell of 32 formula units, with the dopants in quasi-random arrangement 3, stress-free: the element X changes", "HfO2 with n Si on cation sites, in a cell of 32 formula units, with the dopants in quasi-random arrangement 3, stress-free: the number n changes"], "method": "Plane-wave PAW DFT in our DFT code, with static nuclei, in a neutral periodic cell of 32 formula units, Hf30Si2O64. Structures were searched with the learned potential PET-MAD, which also proposed the steps, and relaxed on r²SCAN+rVV10's forces at the k-point (¼, ¼, ¼). Values in r²SCAN, PBEsol and LDA are each relaxed again in that functional, on its own lattice, and HSE06's are single points on the r²SCAN+rVV10 structures. Energies, gaps and charges are taken on four k-points that include Γ, after a search for lower electronic states, which also tries spin in the main method, and in the others if the gap is narrow. A gap is between the last filled and the first empty level there, a defect's included. The smooth cutoff is centred at 570 eV, or 510 eV in HSE06. The cell's edges are free and its angles held. The polar phase's long axis is a, its polar and spacer layers alternate along b, and its polar axis is c. Space groups are those of the pure oxides. The starting state was tested for a plateau by relaxing its atoms further, towards 0.001 eV/Å, and then its cell if they moved, and any fall of over 0.5 meV per formula unit was kept. The reversed states and any minimum on a route weren't tested so. The cations are in one fixed quasi-random arrangement. Coordinations are Hoppe's effective ones, with their weighted bond lengths. The dopants' and vacancies' sites aren't searched again in the reversed state, so it can differ in energy. Uniform reversal is a climbing elastic band on which the rows of anions along c are held in step, as is the ions' net shift along a and b. The atoms are otherwise free. A barrier is its top over the starting state. That top wasn't tested for a second unstable direction, so a lower way may lie beside it. The polarisation is half the charge that a reversal moves along c, by Berry phases. Those phases, and the images' and the reversed state's energies, are at (¼, ¼, ¼). The steepest slope is the field along c at which the band's own path would run downhill throughout. Nothing is relaxed in a field, so it only estimates the intrinsic coercive field. Real films switch by nuclei and moving walls, at lower fields. The free path holds no atoms, and its barrier depends on the cell's size. It was searched with PET-MAD, on which its way between the saddles rests. The other methods have only the saddle that is highest in the main one.", "known_errors": ["The checks against measurements give mean differences, for r²SCAN+rVV10 unless another method is named. Our marks were set beforehand. A value's is in brackets, and changes between compositions or stresses have to be within 50% of their size, with 80% going the right way.", "The polarisation by the tetragonal route, against spontaneous ones inferred from Y-doped HfO2 films: 12% off on 3 values (mark 20%). This met our marks.", "That polarisation, against √3 times the remanent one of (111) HfO2 films with Ce, Y or Zr: 2.1 times as large on 5 values (mark 20%); the changes are 46% off; 2 of 2 go the right way. This missed our marks. A remanent value counts only the part of a film that is polar and switches.", "The steepest slope of a uniform reversal's energy against its polarisation, on the route where it's least, against the coercive fields along c of (111) HfO2 films with Ce, Y or Zr: 7.7 times as large on 5 values (mark 50%). This missed our marks. Films switch by nuclei and moving walls.", "Barriers have no measured values. Other dopants weren't checked, nor the effects of vacancies or strain.", "VASP's r²SCAN+rVV10 differs by 4% on 22 barriers (of 74 meV per formula unit on average).", "In undoped crystals, on 24 barriers (of 106 meV per formula unit on average), the differences from the RPA are 5% for r²SCAN+rVV10, 7% for r²SCAN, 5% for PBEsol, 9% for LDA and 12% for HSE06.", "The free path is searched twice, the second time harder, and the lower sound one is kept. ", "Our DFT code warns that the Berry phases' mesh is coarse, but 2×2×4 k-points changed 15 polarisations by 0.3% at most.", "Another quasi-random arrangement of the dopants changed 48 uniform barriers by 11% on average, and 37 meV per formula unit at most."], "doubts": ["Some of these results are doubtful; see the notes after them."], "starting_state": {"r²SCAN+rVV10": {"a_b_c_A": [5.221, 4.98, 5.041], "volume_per_cation_site_A3": 32.76, "by_element": {"Si": {"coordination": 4.6, "bond_A": 1.754, "bader_charge_e": 3.28}, "Hf": {"coordination": 6.7, "bond_A": 2.126, "bader_charge_e": 2.73}, "O": {"coordination": 3.1, "bond_A": 2.079, "bader_charge_e": -1.38}}, "mean_anion_shifts_from_fluorite_A": {"tetragonal_along_a": 0.352, "polar_along_c": 0.253, "antipolar_along_c": 0.323}}, "gap_eV": {"r²SCAN+rVV10": 4.8, "HSE06": 5.97}}, "uniform_reversal": {"by the tetragonal structure": {"motion": "The threefold oxygens go back through their fluorite sites, and the same layers end polar.", "barrier_meV_per_formula_unit": {"r²SCAN+rVV10": 38.1, "r²SCAN": 32.5, "PBEsol": 35.9, "LDA": 40.8, "HSE06": 29.9}, "polarisation_uC_per_cm2": {"r²SCAN+rVV10": 47.8, "r²SCAN": 45.9, "PBEsol": 48.0, "LDA": 50.3}, "steepest_slope_as_a_field_there_and_back_MV_per_cm": {"r²SCAN+rVV10": [14.0, 14.3], "r²SCAN": [13.4, 13.0], "PBEsol": [12.6, 12.8], "LDA": [14.0, 14.7]}, "reversed_state's_energy_meV_per_formula_unit": {"r²SCAN+rVV10": 0.0, "r²SCAN": 0.0, "PBEsol": 0.0, "LDA": 0.0}, "r²SCAN+rVV10": {"tetragonal_minimum": "a distorted one, in which only 63% of the Hf and Zr that could have eight bonds keep them", "note": "A structure on the way lies below both polar states, so they're only metastable against it.", "anions'_mean_travel_against_the_cations_A": 0.507, "effective_charge_of_an_anion_over_that_travel_e": -1.93, "images": {"charge_switched_uC_per_cm2": [0.0, 5.5, 10.9, 18.4, 27.4, 38.1, 50.3, 60.5, 69.9, 77.9, 85.3, 90.4, 95.7], "energy_meV_per_formula_unit": [0.0, 12.1, 27.5, 38.1, 25.3, -1.4, -12.7, -0.3, 24.7, 36.2, 26.5, 11.7, 0.0], "largest_force_left_eV_per_A": 0.04}}, "top": {"r²SCAN+rVV10": {"a_b_c_A": [5.263, 5.008, 5.029], "volume_per_cation_site_A3": 33.14, "by_element": {"Si": {"coordination": 4.5, "bond_A": 1.755, "bader_charge_e": 3.29}, "Hf": {"coordination": 6.2, "bond_A": 2.109, "bader_charge_e": 2.73}, "O": {"coordination": 3.0, "bond_A": 2.067, "bader_charge_e": -1.38}}, "mean_anion_shifts_from_fluorite_A": {"tetragonal_along_a": 0.375, "polar_along_c": 0.154, "antipolar_along_c": 0.179}}, "gap_eV": {"r²SCAN+rVV10": 4.96, "HSE06": 6.15}}}, "with the layers changing roles": {"motion": "The spacer layers turn polar as the polar ones turn into spacers. Halfway is the Pbcn structure, or the tetragonal one where the antipolar shift vanishes.", "barrier_meV_per_formula_unit": {"r²SCAN+rVV10": 55.5, "r²SCAN": 36.5, "PBEsol": 51.6, "HSE06": 25.3}, "HSE06_along_the_band": {"about": "The r²SCAN+rVV10 top is image 4, where the start is 0. HSE06 was run on each inner image whose r²SCAN+rVV10 energy over the start is positive and exceeds 80% of HSE06's at that top, and its highest counts as its top. Its own path wasn't relaxed.", "energy_by_image_meV_per_formula_unit": {"2": 16.5, "3": 25.3, "4": 23.1, "5": 12.3, "6": -1.1, "7": -8.6, "8": 1.8, "9": 10.8, "10": 13.1}}, "another_way": "In r²SCAN+rVV10 this band keeps an antipolar shift halfway, as the Pbcn structure does. A second band to the same state, begun by the tetragonal structure, has a barrier of 53.8 meV per formula unit.", "polarisation_uC_per_cm2": {"r²SCAN+rVV10": 44.6, "r²SCAN": 42.0, "PBEsol": 45.1, "LDA": 48.2}, "steepest_slope_as_a_field_there_and_back_MV_per_cm": {"r²SCAN+rVV10": [11.8, 10.6], "r²SCAN": [9.9, 9.5], "PBEsol": [10.5, 10.4], "LDA": [13.1, 15.3]}, "reversed_state's_energy_meV_per_formula_unit": {"r²SCAN+rVV10": 6.9, "r²SCAN": 3.5, "PBEsol": 2.7, "LDA": 4.9}, "antipolar_shift_near_halfway_A": {"r²SCAN+rVV10": 0.35, "r²SCAN": 0.35, "PBEsol": 0.34, "LDA": 0.33}, "r²SCAN+rVV10": {"anions'_mean_travel_against_the_cations_A": 0.474, "effective_charge_of_an_anion_over_that_travel_e": -1.92, "images": {"charge_switched_uC_per_cm2": [0.0, 4.7, 11.2, 21.3, 35.3, 41.5, 46.7, 51.4, 55.3, 59.8, 70.2, 79.4, 89.2], "energy_meV_per_formula_unit": [0.0, 9.8, 24.6, 42.4, 55.6, 52.4, 46.1, 43.3, 46.5, 48.4, 37.4, 17.9, 6.9], "largest_force_left_eV_per_A": 0.06}}, "top": {"r²SCAN+rVV10": {"a_b_c_A": [5.447, 4.954, 5.076], "volume_per_cation_site_A3": 34.25, "by_element": {"Si": {"coordination": 5.9, "bond_A": 1.831, "bader_charge_e": 3.31}, "Hf": {"coordination": 5.8, "bond_A": 2.083, "bader_charge_e": 2.73}, "O": {"coordination": 2.8, "bond_A": 2.055, "bader_charge_e": -1.39}}, "mean_anion_shifts_from_fluorite_A": {"tetragonal_along_a": 0.473, "polar_along_c": 0.074, "antipolar_along_c": 0.298}}, "gap_eV": {"r²SCAN+rVV10": 5.15, "HSE06": 6.32}}}, "across the cation planes": {"motion": "The threefold oxygens go on through a plane of cations, by the Pbcm structure. That moves charge the opposite way to the other two routes.", "barrier_meV_per_formula_unit": {"r²SCAN+rVV10": 189.7, "r²SCAN": 206.9, "PBEsol": 182.6, "LDA": 174.2, "HSE06": 224.3}, "polarisation_uC_per_cm2": {"r²SCAN+rVV10": 75.4, "r²SCAN": 76.7, "PBEsol": 75.2, "LDA": 75.1}, "steepest_slope_as_a_field_there_and_back_MV_per_cm": {"r²SCAN+rVV10": [26.4, 26.3], "r²SCAN": [26.6, 26.6], "PBEsol": [23.8, 23.7], "LDA": [24.2, 24.2]}, "reversed_state's_energy_meV_per_formula_unit": {"r²SCAN+rVV10": 0.0, "r²SCAN": 0.0, "PBEsol": -0.1, "LDA": -0.1}, "r²SCAN+rVV10": {"anions'_mean_travel_against_the_cations_A": 0.753, "effective_charge_of_an_anion_over_that_travel_e": -2.05, "images": {"charge_switched_uC_per_cm2": [0.0, 8.6, 18.7, 30.9, 50.1, 75.5, 100.5, 119.8, 132.1, 142.3, 150.8], "energy_meV_per_formula_unit": [0.0, 20.8, 74.3, 115.0, 157.5, 189.5, 157.9, 115.1, 74.2, 20.6, 0.0], "largest_force_left_eV_per_A": 0.08}}, "top": {"r²SCAN+rVV10": {"a_b_c_A": [5.214, 4.936, 4.932], "volume_per_cation_site_A3": 31.74, "by_element": {"Si": {"coordination": 5.5, "bond_A": 1.852, "bader_charge_e": 3.26}, "Hf": {"coordination": 6.2, "bond_A": 2.114, "bader_charge_e": 2.72}, "O": {"coordination": 3.0, "bond_A": 2.076, "bader_charge_e": -1.38}}, "mean_anion_shifts_from_fluorite_A": {"tetragonal_along_a": 0.361, "polar_along_c": 0.617, "antipolar_along_c": 0.617}}, "gap_eV": {"r²SCAN+rVV10": 4.71, "HSE06": 5.82}}}}, "easiest_uniform_route": {"r²SCAN+rVV10": "by the tetragonal structure", "r²SCAN": "by the tetragonal structure", "PBEsol": "by the tetragonal structure", "LDA": "by the tetragonal structure", "HSE06": "with the layers changing roles", "note": "r²SCAN+rVV10 counts the second band with the layers changing roles. The other methods have only the first bands."}, "lowest_free_path_found": {"search": "PET-MAD relaxed 14 paths, towards 3 reversed states. The one that was kept, by its r²SCAN+rVV10 top, began as the route by the tetragonal structure, taken as a moving front. It has 6 high summits in PET-MAD, of which r²SCAN+rVV10 refined 1.", "barrier_meV_per_formula_unit": {"r²SCAN+rVV10": 24.7, "r²SCAN": 18.4, "PBEsol": 25.5, "LDA": 22.5, "HSE06": 14.8}, "PET-MAD": {"deepest_well_on_the_way_under_both_polar_states_meV_per_formula_unit": 16}, "r²SCAN+rVV10": {"barrier_eV_per_cell": 0.79, "barrier_over_the_lowest_uniform_one": 0.65, "rows_of_oxygen_at_the_top": {"under a fifth of the way": 0, "on their way": 6, "over four fifths of the way": 2}}, "top": {"r²SCAN+rVV10": {"a_b_c_A": [5.233, 5.017, 5.049], "volume_per_cation_site_A3": 33.14, "by_element": {"Si": {"coordination": 4.4, "bond_A": 1.716, "bader_charge_e": 3.3}, "Hf": {"coordination": 6.2, "bond_A": 2.112, "bader_charge_e": 2.73}, "O": {"coordination": 2.9, "bond_A": 2.065, "bader_charge_e": -1.39}}, "mean_anion_shifts_from_fluorite_A": {"tetragonal_along_a": 0.349, "polar_along_c": -0.07, "antipolar_along_c": -0.102}}, "gap_eV": {"r²SCAN+rVV10": 4.86, "HSE06": 6.06}}}, "changes": {"from": "HfO2 with Si on 6.25% of the cation sites, stress-free", "the barrier to uniform reversal by the tetragonal structure, in meV per formula unit": {"r²SCAN+rVV10": 5.1, "r²SCAN": 1.7, "PBEsol": -0.7, "LDA": 0.9, "HSE06": 1.4, "methods_agree_on_the_sign": "too close to tell"}, "the barrier to uniform reversal with the layers changing roles, in meV per formula unit": {"r²SCAN+rVV10": 17.3, "PBEsol": 13.5, "HSE06": 15.0, "methods_agree_on_the_sign": "yes"}, "the barrier to uniform reversal across the cation planes, in meV per formula unit": {"r²SCAN+rVV10": -1.6, "r²SCAN": 5.9, "PBEsol": -9.4, "LDA": 1.8, "HSE06": 8.8, "methods_agree_on_the_sign": "no"}, "the barrier on the lowest free path found, in meV per formula unit": {"r²SCAN+rVV10": 12.8, "r²SCAN": 4.2, "PBEsol": 8.4, "LDA": 10.0, "methods_agree_on_the_sign": "yes", "note": "The other case's record lists a doubt on this."}, "the polarisation that reverses by the tetragonal structure, in μC/cm²": {"r²SCAN+rVV10": 5.2, "r²SCAN": 6.6, "PBEsol": 4.4, "LDA": 3.2, "methods_agree_on_the_sign": "yes"}, "the polarisation that reverses across the cation planes, in μC/cm²": {"r²SCAN+rVV10": -5.6, "r²SCAN": -6.5, "PBEsol": -5.0, "LDA": -3.9, "methods_agree_on_the_sign": "yes"}}, "r²SCAN+rVV10_structure_at_the_top_by_the_tetragonal_structure": {"cell_A": [[10.527, 0.0, 0.0], [0.0, 10.017, 0.0], [0.0, 0.0, 10.058]], "fractional_positions": {"Si": "0.0327 0.9894 0.0032; 0.2571 0.2500 0.5246", "Hf": "0.0051 0.0051 0.4953; 0.9881 0.2260 0.2336; 0.9774 0.2429 0.7589; 0.0229 0.5010 0.0133; 0.0042 0.4887 0.5116; 0.9974 0.7421 0.2556; 0.9880 0.7514 0.7571; 0.2436 0.0125 0.2622; 0.2330 0.0123 0.7495; 0.2700 0.2463 0.0116; 0.2460 0.4945 0.2785; 0.2346 0.5055 0.7566; 0.2568 0.7472 0.0103; 0.2489 0.7506 0.5117; 0.5111 0.0061 0.0076; 0.5117 0.0084 0.5116; 0.4891 0.2592 0.2634; 0.4862 0.2454 0.7519; 0.5128 0.5120 0.0037; 0.5130 0.5165 0.5078; 0.4803 0.7475 0.2598; 0.4831 0.7442 0.7594; 0.7312 0.9937 0.2536; 0.7338 0.0067 0.7531; 0.7539 0.2483 0.9996; 0.7632 0.2430 0.4946; 0.7427 0.5020 0.2475; 0.7405 0.5127 0.7519; 0.7648 0.7499 0.0084; 0.7656 0.7398 0.5019", "O": "0.1528 0.1274 0.1190; 0.0925 0.1131 0.3577; 0.1510 0.1521 0.6095; 0.0801 0.1112 0.8762; 0.0856 0.3915 0.1781; 0.1805 0.3738 0.4464; 0.0712 0.4066 0.6871; 0.1766 0.3933 0.9225; 0.1515 0.6309 0.1408; 0.1041 0.6140 0.3853; 0.1383 0.6417 0.6367; 0.1083 0.6380 0.8851; 0.0772 0.8925 0.1395; 0.1578 0.8773 0.3922; 0.0827 0.9021 0.6541; 0.1722 0.9018 0.9152; 0.4014 0.1122 0.1426; 0.3282 0.1552 0.3999; 0.3910 0.1068 0.6345; 0.3497 0.1136 0.8806; 0.3295 0.3483 0.1723; 0.4190 0.3870 0.4006; 0.3185 0.3382 0.6569; 0.4253 0.3529 0.9174; 0.3975 0.6036 0.1463; 0.3546 0.6317 0.3936; 0.3875 0.6046 0.6423; 0.3558 0.6106 0.8914; 0.3272 0.8539 0.1642; 0.4070 0.8814 0.4036; 0.3253 0.8518 0.6679; 0.4229 0.8506 0.9197; 0.6530 0.1285 0.1272; 0.5985 0.1357 0.3798; 0.6417 0.1431 0.6287; 0.5956 0.1389 0.8811; 0.5864 0.3878 0.1487; 0.6682 0.3928 0.4021; 0.5756 0.4003 0.6598; 0.6725 0.4030 0.9051; 0.6469 0.6348 0.1301; 0.6092 0.6445 0.3832; 0.6408 0.6445 0.6345; 0.6085 0.6450 0.8837; 0.5780 0.8906 0.1644; 0.6701 0.8991 0.4239; 0.5726 0.9009 0.6725; 0.6779 0.9055 0.9220; 0.9196 0.0912 0.0920; 0.8515 0.1065 0.3658; 0.8923 0.1132 0.6199; 0.8321 0.1419 0.8556; 0.8319 0.3414 0.1637; 0.9277 0.3376 0.4092; 0.8300 0.3622 0.6495; 0.9217 0.3611 0.9166; 0.8991 0.6085 0.1279; 0.8574 0.6029 0.3784; 0.8929 0.6166 0.6276; 0.8573 0.6301 0.8744; 0.8284 0.8390 0.1804; 0.9218 0.8429 0.4199; 0.8282 0.8520 0.6703; 0.9347 0.8780 0.9225"}}, "notes_on_the_results": {"doubts": ["On the free path HSE06 has only a point at the r²SCAN+rVV10 top, and is much lower there. Its own top may lie elsewhere on that path and be higher.", "The free path's top lies at 0.46 eV a cell in PET-MAD and 0.79 in r²SCAN+rVV10, where an atom has moved 0.29 Å from the path. So the search is a poor guide here, and it wasn't tested that this saddle still joins the two states."]}, "run_times": ["tighter r²SCAN+rVV10 relaxations of the phases in our DFT code, 5 runs (96 atoms): 71 to 141 s each on 8 vCPUs (AMD EPYC, Intel Xeon).", "one route's r²SCAN+rVV10 relaxations and elastic bands in our DFT code, with starts and steps from PET-MAD, 5 runs (96 atoms): 1,122 to 1,885 s each on 8 vCPUs (AMD EPYC, Intel Xeon).", "a search for paths with PET-MAD, and its r²SCAN+rVV10 saddles in our DFT code, 2 runs (96 atoms): 1,002 to 2,861 s each on 16 vCPUs (AMD EPYC, Intel Xeon).", "r²SCAN+rVV10 single points in our DFT code, with a search for lower electronic states and Bader charges (96 atoms): 2,731 s on 8 vCPUs (Intel Xeon).", "the phases, bands and saddle relaxed again in r²SCAN, in our DFT code, with steps from PET-MAD (96 atoms): 4,899 s on 8 vCPUs (Intel Xeon).", "tighter r²SCAN relaxations of the phases in our DFT code (96 atoms): 454 s on 8 vCPUs (Intel Xeon).", "r²SCAN single points in our DFT code, with a search for lower electronic states (96 atoms): 2,233 s on 8 vCPUs (Intel Xeon).", "the phases, bands and saddle relaxed again in PBEsol, in our DFT code, with steps from PET-MAD (96 atoms): 2,248 s on 8 vCPUs (Intel Xeon).", "tighter PBEsol relaxations of the phases in our DFT code (96 atoms): 217 s on 8 vCPUs (Intel Xeon).", "PBEsol single points in our DFT code, with a search for lower electronic states (96 atoms): 407 s on 8 vCPUs (Intel Xeon).", "the phases, bands and saddle relaxed again in LDA, in our DFT code, with steps from PET-MAD (96 atoms): 2,162 s on 8 vCPUs (Intel Xeon).", "tighter LDA relaxations of the phases in our DFT code (96 atoms): 193 s on 8 vCPUs (Intel Xeon).", "LDA single points in our DFT code, with a search for lower electronic states (96 atoms): 229 s on 8 vCPUs (Intel Xeon).", "HSE06 single points in our DFT code, with a search for lower electronic states (96 atoms): 3,101 s on 16 vCPUs (Intel Xeon).", "r²SCAN+rVV10 single points in our DFT code, with a search for lower electronic states and Berry phases (96 atoms): 2,900 s on 8 vCPUs (Intel Xeon).", "r²SCAN single points in our DFT code, with a search for lower electronic states and Berry phases (96 atoms): 3,595 s on 8 vCPUs (Intel Xeon).", "PBEsol single points in our DFT code, with a search for lower electronic states and Berry phases (96 atoms): 1,509 s on 8 vCPUs (Intel Xeon).", "LDA single points in our DFT code, with a search for lower electronic states and Berry phases (96 atoms): 934 s on 8 vCPUs (Intel Xeon).", "r²SCAN+rVV10 single points in our DFT code, with a search for lower electronic states (96 atoms): 189 s on 8 vCPUs (AMD EPYC).", "HSE06 single points in our DFT code, with a search for lower electronic states (96 atoms): 79 s on one H100."]}